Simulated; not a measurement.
{"formula": "Ti6VSb2", "space_group": "P-62m", "property": "electric field gradients and quadrupole couplings", "method": {"name": "r²SCAN", "program": "dft", "known_error": "In our tests on 74 crystals, none a known magnet or with a U, 83 quadrupole couplings lay typically 10% from the measured ones, but small ones can be far off, and in four salts with nearly degenerate d orbitals Fe's Mössbauer splittings were mostly 1.6 to 3 times too large."}, "notes": ["The gradients are for atoms at rest. Vzz is the tensor's principal value of largest size. A coupling is the size of eQVzz/h, for the isotope's tabulated quadrupole moment Q (Stone, IAEA, INDC(NDS)-0833, 2021). A site's number counts its element's sites in the structure's order.", "Spin–orbit coupling is left out, which can move the gradients at and beside Sb. In our tests it moved some heavy elements' by next to nothing, and Bi's in Bi₂Se₃ by over half.", "The gradients are those of the magnetic state, whose order, uneven filling of the orbitals or slight distortion can give a site a gradient or an asymmetry that the structure's symmetry forbids. Where it makes a site's atoms differ, the largest is given. An NQR line leaves out the hyperfine field of that order, which would split it.", "The remaining notes are on the crystal's structure and ground state.", "r²SCAN can give a metal moments that are too large, or that the real one lacks, and can choose the wrong order."], "caution": "Some of these results are doubtful; see the notes after them.", "values": {"sites": {"Ti1": {"Vzz_1e21_V_per_m2": -2.92, "asymmetry": 0.67, "isotope": "49Ti", "quadrupole_coupling_size_MHz": 17.5, "highest_NQR_line_MHz": 3.57}, "Ti2": {"Vzz_1e21_V_per_m2": -0.49, "asymmetry": 0.52, "isotope": "49Ti", "quadrupole_coupling_size_MHz": 2.95, "highest_NQR_line_MHz": 0.615}, "V": {"Vzz_1e21_V_per_m2": 2.72, "asymmetry": 0.0, "isotope": "51V", "quadrupole_coupling_size_MHz": 3.42, "highest_NQR_line_MHz": 0.733}, "Sb": {"Vzz_1e21_V_per_m2": 5.83, "asymmetry": 0.0, "Vzz_axis": "along c", "isotope": "121Sb", "quadrupole_coupling_size_MHz": 76.5, "highest_NQR_line_MHz": 23.0}}}, "structure": {"cell": {"a": 7.303, "c": 3.505}, "sites": [["Ti", "3f", 0.3891, 0, 0], ["Ti", "3g", 0.7573, 0, 0.5], ["V", "1a", 0, 0, 0], ["Sb", "2d", "1/3", "2/3", 0.5]], "relaxed_in": "r²SCAN", "starting_structure": "a calculated one from the Alexandria database"}, "ground_state": {"method": "r²SCAN", "program": "dft", "energy_above_hull_meV_per_atom": 63, "magnetic_order": "antiferromagnetic"}, "notes_on_the_results": {"notes": ["By Löwdin's projections, Sb's p orbital along the axis of Vzz holds 1.26 electrons, and the two across it 1.34 each on average. These counts move charge from anions to cations, so they compare only between sites with like neighbours, and to about 0.03 electron. In our tests an imbalance of under 0.2 electron followed the gradient poorly.", "At Ti1, Ti2 and V, a coarser mesh of k-points may change the gradient by up to a quarter, or by 0.04 × 10²¹ V/m² where it is small."]}, "run_times": {"this_property": ["r²SCAN single point with electric field gradients, 2 runs (36 atoms, spin-polarised): 2.8 min (108 k-points) and 4.2 min (196 k-points) on 16 vCPUs (AMD EPYC).", "r²SCAN single point (36 atoms, 196 k-points, spin-polarised): 6.7 min on 16 vCPUs (AMD EPYC).", "Together these used 3.6 vCPU-hours."]}}